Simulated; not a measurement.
{"fragment": "Ti(N(CH3)2)N", "formula": "TiC2H6N2", "face": "TiN(100)", "about": "Part of a network of reactions for the thermal atomic layer deposition of TiN on itself. The slab was cut from the crystal at rev-vdW-DF2's lattice (a = 4.230 Å), and is 6.4 Å thick, with its lowest 50% of atoms held and N and Ti outermost. In rev-vdW-DF2 it had the lowest surface energy of 6 endings with the film's own formula, of 6 low-index faces that aren't polar, each in its smallest cell. In rev-vdW-DF2's tests of this slab with Cl, CO and an adatom, a finer k-mesh than the energies' moved an energy of adsorption by up to 0.03 eV (1.4%), a wider cell (where the site was the same) by 0.010 eV (0.5%), and more held layers by 0.12 eV (6.2%), where the percentages are of those energies' mean size. Its low work function can bring the program's warning of density in the vacuum, but 7.5 Å more vacuum moved the energies of NH₃, NH₂ and Br by under 0.001 eV (0.1% of their binding). Vibrations are taken on a rigid slab, so by the reduced mass the stretch of a bond to one of its N, other than H's, can be a quarter or more too low.", "method": "Plane-wave PAW DFT. rev-vdW-DF2 made the structures and vibrations, from starts that learned potentials proposed, and r²SCAN+rVV10, optB88-vdW and RPBE are single points on those structures. optB88-vdW is close kin to rev-vdW-DF2, so their agreement shows little, and RPBE has no dispersion, so it binds large fragments too weakly. A star marks what is adsorbed. Each fragment is alone in its cell on a clean face, where a film that grows is crowded and rough. Energies are electronic, with no zero-point energy unless they say so. The slab is Ti48N48, with its lowest 48 atoms held, in a cell of 1.07 nm² by 25 Å, with a dipole correction. Its k-mesh is 2×2 shifted for structures and 3×3 for energies, which are extrapolated from a Gaussian smearing of 0.2 eV. Each energy had a search for lower electronic states. rev-vdW-DF2's also tested for a magnet, and the other methods have spin only where it found one. Free molecules and solids were relaxed in rev-vdW-DF2 too, in cells and meshes of their own, and each method has one cutoff for them and the slab. Atoms count as bonded within 1.22 times the sum of their covalent radii plus 0.1 Å, and hollows of different stacking aren't told apart. Wavenumbers are with the slab held still, so by the reduced mass the stretch of a bond to one of its atoms is too low, by up to about half where that atom is much the lighter.", "search": "The learned potential PET-MAD relaxed 112 starts, which were made by docking it at random sites. It then tried 96 changes to the lowest. Another learned potential relaxed 144 more starts. DFT relaxed 4 of the proposed structures.", "known_errors": ["Against 9 binding energies of H, O and small molecules on Ru, Rh and Ir, derived from measurements, the mean absolute error was 0.33 eV (29% of the mean size) in rev-vdW-DF2, 0.49 (43%) in r²SCAN+rVV10, 0.33 (29%) in optB88-vdW and 0.29 (25%) in RPBE. In rev-vdW-DF2, all of them were too strong. RPBE's error is mostly that of NH₃ and two alkanes, which it binds too weakly or not at all. In rev-vdW-DF2, 7 differences between them of over 0.2 eV (0.61 on average) were 25% off, and 100% had the right sign. So rev-vdW-DF2 missed our pass mark (0.2 eV and 25%, with differences under 50% off and 85% right in sign). Trends between faces are barely tested. No measured case had a halogen, a precursor or a large ligand, or was on Mo or a compound.", "In all 26 whole reactions that were checked against tabulated enthalpies (of metal halides, carbonyls and RuO₄), all four methods put the way from the gaseous precursor to the film too far uphill, by a mean 1.6 to 1.9 eV a molecule (47% to 57% of the mean size). Their spread doesn't show this error, and how it's shared among the steps is unknown.", "A random 75 early fragments were searched again, about three times as hard and from another seed. In rev-vdW-DF2 that found a state over 0.1 eV lower (3% of a mean formation energy) in 6 of them, by at most 0.8 eV. The larger ones among them had had about 50 to 65 starts on PET-MAD, where later ones have 112."], "formation_energy_eV": {"reaction": "Ti(solid) + 2 CH4(g) + 2 NH3(g) → Ti(N(CH3)2)N* + 4 H2(g)", "rev-vdW-DF2": 1.0, "r²SCAN+rVV10": 1.02, "optB88-vdW": 0.67, "RPBE": 2.63, "range": "1.96 eV, 147% of their mean size (0.35 eV without RPBE)", "signs": "agree"}, "in_rev-vdW-DF2": {"bonded": "Ti to 1 N and 4 Ti; N to 1 Ti (×2)", "bonds_to_the_slab_Å": {"Ti1–N(s)": [1.97], "Ti1–Ti(s)": [2.76, 2.89, 3.2, 3.21], "N6–Ti(s)": [2.31], "N11–Ti(s)": [1.91]}, "own_bonds_Å": {"Ti1–N6": 2.04, "C2–N6": 1.47, "N6–C7": 1.46, "Ti1–N11": 1.73}, "bader_charge_e": -0.34, "bader_charges_e": {"Ti1": 1.46, "C2": 0.31, "N6": -1.16, "C7": 0.31, "N11": -1.2}, "work_function_eV": {"clean": 3.17, "with_it": 3.26}, "d_band_centre_of_the_bonded_atoms_when_clean_eV": 0.79, "moment_of_the_cell_μB": 0.46, "largest_move_of_a_slab_atom_Å": 0.32, "wavenumbers_cm-1": "80 107 131 175 186 222 237 260 270 294 323 387 508 537 821 911 1026 1060 1104 1113 1207 1372 1396 1406 1432 1440 1453 2802 2841 2891 2903 2969 3026", "poses_and_their_eV_above_it_on_the_structures_mesh": [["Ti to 1 N and 4 Ti; N to 1 Ti (×2)", 0.0], ["Ti to 1 N and 4 Ti; N to 1 Ti (×2)", 0.19], ["Ti to 1 N and 4 Ti; N to 1 Ti (×2)", 0.2]], "structure_Å": "Ti1 0.00 0.00 2.02; C2 2.93 -0.35 2.83; H3 3.96 -0.02 2.59; H4 2.85 -0.40 3.94; H5 2.76 -1.36 2.43; N6 1.94 0.58 2.27; C7 2.14 1.90 2.87; H8 1.36 2.61 2.54; H9 2.14 1.85 3.97; H10 3.12 2.34 2.57; N11 0.09 -1.72 2.04; Ti(s) -0.67 2.29 -0.13; Ti(s) 1.94 0.58 -0.04; Ti(s) -2.37 -0.28 -0.11; Ti(s) 0.19 -2.03 0.16; N(s) -0.20 0.15 0.07"}, "run_times": ["a search for a fragment's poses with the learned potential PET-MAD (107 atoms): 1,141 s on 16 vCPUs (Intel Xeon).", "relaxations with a learned potential, and not DFT (107 atoms): 10 s on one shared H100.", "rev-vdW-DF2 relaxation of a slab, 5 runs (96 to 107 atoms): 72 to 1,003 s each on 16 vCPUs (AMD EPYC, Intel Xeon).", "rev-vdW-DF2 single point on a slab, with a search for lower electronic states, 2 runs (96 atoms): 53 to 339 s each on 16 vCPUs (AMD EPYC, Intel Xeon).", "r²SCAN+rVV10 single point on a slab, with a search for lower electronic states (96 atoms): 141 s on 16 vCPUs (AMD EPYC).", "optB88-vdW single point on a slab, with a search for lower electronic states (96 atoms): 53 s on 16 vCPUs (AMD EPYC).", "RPBE single point on a slab, with a search for lower electronic states (96 atoms): 125 s on 16 vCPUs (Intel Xeon).", "rev-vdW-DF2 single point on a slab, with a search for lower electronic states (107 atoms): 620 s on 32 vCPUs (Intel Xeon).", "rev-vdW-DF2 force constants of an adsorbate by finite differences in the DFT code, 2 runs (107 atoms): 743 to 4,566 s each on 16 vCPUs (AMD EPYC, Intel Xeon).", "r²SCAN+rVV10 single point on a slab, with a search for lower electronic states (107 atoms): 386 s on 32 vCPUs (Intel Xeon).", "optB88-vdW single point on a slab, with a search for lower electronic states (107 atoms): 916 s on 32 vCPUs (Intel Xeon).", "RPBE single point on a slab, with a search for lower electronic states (107 atoms): 326 s on 32 vCPUs (Intel Xeon)."]}